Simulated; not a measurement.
{"formula": "In3O4F", "space_group": "Cc", "property": "band gap", "method": {"name": "HSE06, without phonons or spin–orbit coupling, but for the values that name the coupling", "program": "dft", "known_error": "In our tests on 31 oxides and halides of Zn, Cd, Ga, In, Ge, Sn or Sb, HSE06's gap was nearly always narrower than the measured one, by 0.55 eV on average."}, "values": {"band_gap_eV": 2.71, "gap_type": "direct", "valence_top_at": "Γ", "conduction_bottom_at": "Γ", "least_direct_gap_eV": 2.71, "band_gap_with_spin_orbit_eV": 2.71}, "structure": {"cell": {"a": 11.121, "b": 5.526, "c": 7.474, "beta": 110.4}, "sites": [["In", "4a", 0, 0.004, 0], ["In", "4a", 0.1108, 0.4925, 0.2129], ["In", "4a", 0.3568, 0.0183, 0.2698], ["O", "4a", 0.0608, 0.3426, 0.4391], ["O", "4a", 0.1789, 0.1661, 0.1466], ["O", "4a", 0.4058, 0.1678, 0.5511], ["O", "4a", 0.4883, 0.3032, 0.2424], ["F", "4a", 0.298, 0.3435, 0.8416]], "relaxed_in": "r²SCAN", "starting_structure": "a calculated one from the Alexandria database"}, "ground_state": {"method": "r²SCAN", "program": "dft", "energy_above_hull_meV_per_atom": 84, "band_gap_eV": 1.78, "magnetic_order": "none"}, "notes_on_the_results": {"notes": ["Spin–orbit coupling doesn't change the gap in r²SCAN on this structure, and so is taken not to change HSE06's."]}, "run_times": {"this_property": ["HSE06 single point with band energies (16 atoms, 48 k-points, bands at 5 k-points): 29 s on 16 vCPUs (AMD EPYC).", "r²SCAN+SOC single point with band energies (16 atoms, 48 k-points, with a search for the band edges over many further k-points): 40 s on 16 vCPUs (AMD EPYC).", "Together these used 18 vCPU-minutes.", "Of these, the runs added for a study of the band edges with spin–orbit coupling (methods run: r²SCAN+SOC) used 11 vCPU-minutes.", "A calculation may also rest on runs that weren't added for it."]}}